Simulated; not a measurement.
{"formula": "Ta5Si3", "space_group": "I4/mcm", "property": "surface energy and work function", "of": {"face": "(1 0 1)", "terminations": ["half a plane of Ta, with Si at 0.37 Å beneath it as cut", "half a plane of Ta, with Si at 0.32 Å beneath it as cut"]}, "method": {"name": "r²SCAN on a slab", "program": "dft", "known_error": "In our r²SCAN tests, work functions were 0.2 eV too low on average and up to 0.7 (37 faces of 16 crystals), and five elements' mean surface energies within 21% of measurement; compounds' are untested."}, "notes": ["The surface stress is rough: in our test on one face of a metal, it went from 0.8 to 1.9 N/m with the mesh and the thickness.", "The cut leaves half of one plane on each side, and a face that ends in a whole plane can have very different values.", "The cut breaks 29.4 Ta–Ta (2.85 to 3.45 Å) and 28.3 Ta–Si (2.56 to 2.97 Å) bonds per nm², for the two new faces together.", "The slab's two sides differ, so its energy and stress are their means, and any pair of numbers is in the order of the terminations.", "The slab is bare and stoichiometric. A learned potential (PET-OMat) chose its cut and starting positions, from which r²SCAN relaxed it, with its middle held. A reconstruction may have been missed, and no other thickness was tried.", "The values leave out spin–orbit coupling."], "caution": "The crystal's structure or ground state is in some doubt; see the notes after the results.", "structure": {"cell": {"a": 6.526, "c": 11.865}, "sites": [["Ta", "4c", 0, 0, 0], ["Ta", "16l", 0.1651, 0.6651, 0.1499], ["Si", "4a", 0, 0, 0.25], ["Si", "8h", 0.3703, 0.8703, 0]], "relaxed_in": "r²SCAN", "starting_structure": "a measured one from the Crystallography Open Database", "slab": {"atoms": 64, "thickness_A": 11.4, "surface_cell": {"a": 7.52, "b": 11.9, "gamma": 98.9}}}, "values": {"mean_surface_energy_J_per_m2": 2.8, "work_function_eV": [4.18, 4.29], "mean_tensile_surface_stress_averaged_over_directions_N_per_m": 2.6, "outer_atoms_move_out_from_slab_middle_A": [{"Ta": -0.26}, {"Ta": -0.26}]}, "ground_state": {"method": "r²SCAN", "program": "dft", "energy_above_hull_meV_per_atom": 0, "magnetic_order": "none"}, "notes_on_the_results": {"notes": ["Another cut of this face gives 2.78 J/m², as the mean of its two sides.", "The remaining notes are on the crystal's structure and ground state.", "Learned potentials relaxed some other structures of this formula and put them higher, and DFT didn't calculate them, so one may still be lower."]}, "run_times": {"this_property": ["The learned potential PET-OMat, screening and relaxations of candidate slabs, 4 runs (at most 112 atoms): from 43 s (1 face) to 2.6 min (13 faces) on 16 vCPUs (AMD EPYC), summing to 5.9 min.", "r²SCAN relaxation in a fixed cell, 5 runs (cell with vacuum): from 93 s (32 atoms, 36 k-points, 5 steps) to 17 min (64 atoms, 20 k-points, 6 steps) on 16 vCPUs (AMD EPYC), summing to 38 min.", "r²SCAN single point, 10 runs: from 23 s (16 atoms, 891 k-points) to 8.4 min (64 atoms, 40 k-points, cell with vacuum) on 16 vCPUs, summing to 23 min.", "Together these used 18 vCPU-hours.", "These runs were for 5 cuts of its faces together."]}}